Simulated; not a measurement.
{"formula": "Ca2Pd3GeSi4", "space_group": "P-4m2", "property": "Bader charges", "method": {"name": "r²SCAN, with Bader's analysis of the density", "program": "our DFT code", "known_error": "In our tests on over 100 crystals, our DFT code's and VASP's mean charges of an element differed by 0.01 e in the median, and by about 0.3 e at most, in perchlorates, where our DFT code's match a calculation with all the electrons."}, "notes": ["Sites are numbered by element in the order of the structure's list, and are given only where an element's atoms differ by 0.05 e or more.", "A Bader charge is not an oxidation state: in a salt it's usually smaller, and in an alloy it also counts how the atoms share the space.", "Our own script averages the atoms' charges, and gives any maximum of the density on a bond between two like atoms of a non-metal or metalloid to those atoms.", "Electrons between the atoms, as in an electride, count as an atom's unless the density has a maximum there."], "values": {"mean_charges_e": {"Ca": 1.41, "Pd": -1.1, "Ge": -0.27, "Si": 0.19}, "charges_of_unlike_sites_e": {"Pd1": -0.74, "Pd2": -1.28, "Si1": 0.4, "Si2": 0.4, "Si3": -0.02}, "mean_basin_volumes_Å3": {"Ca": 13.2, "Pd": 21.6, "Ge": 19.2, "Si": 16.5}}, "structure": {"cell": {"a": 4.114, "c": 10.418}, "sites": [["Ca", "2g", 0, 0.5, 0.2558], ["Pd", "1a", 0, 0, 0], ["Pd", "2g", 0, 0.5, 0.6271], ["Ge", "1b", 0.5, 0.5, 0], ["Si", "1c", 0.5, 0.5, 0.5], ["Si", "1d", 0, 0, 0.5], ["Si", "2g", 0, 0.5, 0.8567]], "relaxed_in": "r²SCAN", "starting_structure": "a calculated one from the Alexandria database"}, "ground_state": {"method": "r²SCAN", "program": "our DFT code", "energy_above_hull_meV_per_atom": 75, "magnetic_order": "none"}, "run_times": {"this_property": ["Our DFT code, r²SCAN single point with Bader charges (10 atoms, 486 k-points): 30 s on 4 vCPUs (AMD EPYC)."]}}